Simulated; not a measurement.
{"formula": "Y6C2S", "space_group": "C2/m", "property": "optical response and colour of a metal", "method": {"name": "r²SCAN", "program": "dft", "known_error": "In our tests on 21 metals, its reflectance near 633 nm missed the measured one by 4 percentage points in the median, but by 19 to 28 in copper, TiN and AuAl₂, and in an earlier test by 38 in VN."}, "notes": ["The spectrum is that of independent particles, without local fields or spin–orbit coupling. The free electrons' damping isn't calculated, but taken as 0.1 eV. The transitions between bands are smeared by 0.1 eV, and their lifetimes, which would smooth peaks and dips, are left out.", "A reflectance is a flat surface's at normal incidence, and the colour is that of its mirror reflection in daylight. They and ε are means over polarisations. The film is free-standing and has that mean ε, and the sunlight is AM1.5G. The sphere is far smaller than the wavelength, and a value for a range is a mean over photon energy.", "The lowest plasmon is taken as the first energy at which ε₁ rises through zero with an ε₂ under 2, or under 5 if that zero is sharp. The strongest peak of energy loss can lie far higher. Over 8 eV ε₁ often grazes zero, so the plasmon can be many eV wide, and another zero could have counted. Its energy hasn't been tested against measurement."], "values": {"unscreened_plasma_energy_of_free_electrons_eV": 2.38, "least_unscreened_plasma_energy_over_polarisations_eV": 1.05, "polarisation_of_plasmon_and_onset": "in the direction in which the crystal conducts best", "lowest_plasmon_eV": 13.11, "interband_onset_eV": null, "reflectance_percent": {"450 nm": 29, "550 nm": 34, "633 nm": 37, "650 nm": 39}, "permittivity_at_633_nm": {"ε1": 0.55, "ε2": 8.5}, "interband_ε2": {"0.5 eV": 34, "0.75 eV": 21, "1 eV": 17, "1.25 eV": 15, "1.5 eV": 12, "2 eV": 8.1, "3 eV": 6.7, "5 eV": 5.0}, "colour_CIELAB": {"L*": 64, "a*": 2, "b*": 6, "C*": 6}, "sunlight_absorbed_by_an_opaque_piece_percent": 56, "daylight_through_a_10_nm_film_percent": 49, "width_of_hyperbolic_range_eV": 0.0, "absorption_of_a_small_sphere_in_water_um2_per_um3": {"400 to 700 nm": 22, "700 to 1350 nm": 10}, "mean_interband_ε2_from_800_to_2500_nm": 19}, "structure": {"cell": {"a": 15.976, "b": 3.688, "c": 7.58, "beta": 103.38}, "sites": [["Y", "4i", 0.1704, 0, 0.5627], ["Y", "4i", 0.1733, 0, 0.117], ["Y", "4i", 0.4902, 0, 0.7366], ["C", "4i", 0.3324, 0, 0.6647], ["S", "2a", 0, 0, 0]], "relaxed_in": "r²SCAN", "starting_structure": "a calculated one from the Alexandria database"}, "ground_state": {"method": "r²SCAN", "program": "dft", "energy_above_hull_meV_per_atom": 50, "magnetic_order": "none"}, "notes_on_the_results": {"notes": ["The free electrons' plasma energy is 2.38 eV (3.4 along b, 2.2 at 46° from a and 1.0 at 32° from c). The plasmon is given for light polarised in the direction in which the crystal conducts best. That polarisation's ε₁ first rises through zero at 1.92 eV, but with an ε₂ of 5.7 that is too damped to count as a plasmon. The lowest zero that is sharp, or has little loss, is the plasmon at 13.11 eV.", "Up to 8 eV, the mean ε₂ of the transitions between bands has a local peak of 6.5 at 6.3 eV. For light polarised in the direction in which the crystal conducts best, the ε₂ of the transitions between bands is already over 1 at 0.3 eV, the lowest energy that is looked at, so no onset is given. A clear window, in which it stays under 1 just above the plasmon, is looked for only where the plasmon lies under 5 eV.", "At 633 nm, by axis, ε is 0.08 + 7.4i at 44° from c, 0.26 + 5.6i along b and 1.3 + 12i at 30° from a. Depending on the polarisation, the reflectance runs from 32 to 45%, a contrast of 13 points.", "The absorption of a small sphere of it in water has no strong, clear peak between 0.5 and 5 eV. The sphere's plasmon needs ε₁ near −3.5 and a small ε₂.", "From 0.3 eV, the lowest energy that is looked at, to 1.94 eV, ε₁ is negative for one polarisation and positive for another, and that is the widest of several such stretches. But to count as hyperbolic it has to be larger in size than ε₂ in both, and no such range is 0.05 eV wide. Within that stretch it comes nearest at 0.84 eV, where ε is −16 + 22i at 44° from a and 15 + 13i at 30° from c."]}, "run_times": {"this_property": ["r²SCAN single point with independent-particle optics (9 atoms, 288 k-points, 144-point k-mesh for the optics, 133 bands, k·p interpolation between the k-points): 88 s on 4 vCPUs (AMD EPYC)."]}}